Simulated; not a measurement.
{"formula": "Ca2Sb2O7", "space_group": "Fd-3m", "property": "quasiparticle band gap", "method": {"name": "G₀W₀ from r²SCAN, without phonons or spin–orbit coupling, but for the values that name the coupling", "program": "dft", "known_error": "In our tests on 25 oxides such as SnO₂, CaO and LaAlO₃, G₀W₀ from r²SCAN missed 12 measured band gaps by 0.4 eV on average, either way, and lay 0.3 above 13 edges of absorption."}, "notes": ["For the gap with spin–orbit coupling, each band edge is moved as the coupling moves it in r²SCAN.", "Excitons absorb light below this gap: by some tens of meV in a covalent semiconductor, by up to several tenths of an eV in an oxide, and by 1 to 4 eV where molecular ions or separate groups, such as NO₂⁻ or VO₄³⁻, hold them.", "The DFT code gives the quasiparticle levels, and our own scripts extrapolate them in plane waves and k-points and interpolate them onto a denser mesh of k-points.", "Coordinates of k are in the reciprocal axes of the conventional cell."], "caution": "Some of these results are doubtful; see the notes after them.", "structure": {"origin_choice": 2, "cell": {"a": 10.344}, "sites": [["Ca", "16c", 0, 0, 0], ["Sb", "16d", 0.5, 0.5, 0.5], ["O", "8a", 0.125, 0.125, 0.125], ["O", "48f", 0.4271, 0.125, 0.125]], "relaxed_in": "r²SCAN", "starting_structure": "a calculated one from the Materials Project"}, "values": {"band_gap_eV": 2.22, "gap_type": "direct, or nearly so", "valence_top_at": "Γ", "conduction_bottom_at": "Γ", "least_direct_gap_eV": 2.22, "numerical_error_eV": 0.06, "quasiparticle_weight_at_valence_top": 0.75, "quasiparticle_weight_at_conduction_bottom": 0.82, "gap_between_the_same_states_in_r²SCAN_eV": 0.56, "gap_between_the_same_states_with_bare_exchange_eV": 9.6, "band_gap_with_spin_orbit_eV": 2.22, "least_direct_gap_with_spin_orbit_eV": 2.22}, "measured": ["Measured on Ca2Sb2O7 (weberite, Imma): band gap 3.9 eV.", "Measured on Ca2Sb2O7 (Imma): optical gap 4.5 eV (from a Tauc plot, at an unstated temperature, by diffuse reflectance, on a powder)."], "ground_state": {"method": "r²SCAN", "program": "dft", "energy_above_hull_meV_per_atom": 27, "band_gap_eV": 0.56, "band_gap_with_spin_orbit_eV": 0.56, "magnetic_order": "none"}, "notes_on_the_results": {"notes": ["Other k-points, in another valley or along a flat band, lie so near an edge in energy that whether the gap is direct is too close to tell. Taken at face value, the valence band is 0.04 eV lower at a point near k = (0.33, 0.33, 0) than at Γ.", "On 128 k-points, with the screening and the empty bands cut off at 100 eV, G₀W₀'s gap is an unconverged 2.12 eV. Extrapolating the mesh, from 64 and 128 points, changes that by +0.03 eV. Extrapolating the basis, by runs with harder PAW files and cutoffs of up to 260 eV on a coarser mesh, and by a remainder that is fitted to higher cutoffs in small cells, changes it by +0.07 eV. The numerical error is about ±0.06 eV, mostly from the basis.", "G₀W₀ more than doubles r²SCAN's gap, so it depends more than usual on that start. In our tests on 14 such crystals, a start from HSE06 gave 0.1 to 1.3 eV more, with a median of 0.45.", "Spin–orbit coupling changes r²SCAN's gap by under 0.02 eV.", "The remaining notes are on the crystal's structure and ground state.", "The crystal lies 27 meV per atom above another structure of this formula, one from the Materials Project in space group Imma."]}, "run_times": {"this_property": ["G₀W₀@r²SCAN quasiparticle energies with their ground state, 4 runs (22 atoms): from 12 s (4 k-points, 720 bands, 100 eV screening cutoff) to 41 s (4 k-points, 1,436 bands, 165 eV screening cutoff) on 4 vCPUs (AMD EPYC), summing to 98 s.", "G₀W₀@r²SCAN quasiparticle energies with their ground state, 2 runs (22 atoms): 18 s (4×4×4 k-mesh, 720 bands, 100 eV screening cutoff) and 42 s (4 k-points, 2,738 bands, 260 eV screening cutoff) on 16 vCPUs (AMD EPYC).", "G₀W₀@r²SCAN quasiparticle energies with their ground state (22 atoms, 128 k-points, 720 bands, 100 eV screening cutoff): 16 s on 60 vCPUs (Intel Xeon).", "r²SCAN single point with band energies, 2 runs (22 atoms, 5×5×5 k-mesh): 11 s (bands at 5 k-points) and 13 s (bands at 3 k-points) on 4 vCPUs (AMD EPYC).", "r²SCAN+SOC single point with band energies (22 atoms, 4×4×4 k-mesh, with a search for the band edges over many further k-points): 15 s on 16 vCPUs (AMD EPYC).", "Together these used 44 vCPU-minutes."]}}